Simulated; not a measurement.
{"formula": "Y6Al2Sn", "space_group": "Immm", "property": "relaxed structure and formation energy", "method": {"name": "r²SCAN", "program": "dft", "known_error": "On alloys and other crystals with few anions or none in our tests, it missed measured formation enthalpies by 0.05 eV per atom and volumes by 1.5% on average. Its competing phases and elements may have used any of our builds. Put on one zero, their energies agreed within 0.13 meV per atom in nine of ten, but about one magnetic run in fifty ended in another state."}, "notes": ["A learned potential took the relaxation's first steps, and DFT finished it. No distortion of lower symmetry was looked for, except any that an order of spins or orbitals brings, so the crystal may be unstable against one.", "The values with spin–orbit coupling rest on a further run, with no atom moved and the spins started along c. All the others leave it out.", "The hull is built from a list of measured and predicted phases of these elements, in the same method. Most of those were relaxed by a learned potential and then loosely by DFT, which in a few left the potential's cell as it was.", "In our tests the cohesive energies of 22 transition metals missed by 0.4 eV per atom on average, and a compound carries its elements' errors in proportion.", "The states at the Fermi level are averaged over about 0.1 eV.", "A label such as Y1 counts that element's sites, in the structure's order.", "The formation energy is relative to hcp Y (ferromagnetic in r²SCAN, unlike the real metal; the moments lower that metal by about 40 meV per Y atom), fcc Al and grey Sn.", "Our list of phases has no other structure of this formula, so none was compared.", "r²SCAN puts grey tin, the reference for Sn, about 0.1 eV per atom too far below white tin, the metal (against the real difference in Mehl et al., arXiv:2010.07168). So a metal's formation energy can be about 0.1 eV too high for each Sn atom, as our fit to measured intermetallics also finds, with a wide scatter. That changes its energy above the hull only where elemental Sn is a competing phase."], "caution": "Some of these results are doubtful; see the notes after them.", "values": {"formation_energy_eV_per_atom": -0.436, "energy_above_hull_meV_per_atom": 44, "cohesive_energy_eV_per_atom": 4.34, "band_gap_eV": 0.0, "states_at_fermi_level_per_eV_per_atom": 0.67, "unenhanced_sommerfeld_coefficient_mJ_per_K2_per_mol_of_atoms": 1.59, "density_g_per_cm3": 4.59, "volume_Å3_per_atom": 28.4, "magnetic_order": "antiferromagnetic", "kind_of_order_is_decided_in_this_method": true, "net_moment_μB_per_formula_unit": 0.0, "formation_energy_with_spin_orbit_eV_per_atom": -0.437, "band_gap_with_spin_orbit_eV": 0.0, "states_at_fermi_level_with_spin_orbit_per_eV_per_atom": 0.68, "dimensions_of_bonding": 3, "is_polar": false, "nearest_neighbours_Å": {"Al–Al": 2.59, "Y–Al": 2.97, "Y–Sn": 3.24}, "neighbours": {"Y1": "3 Al (1 at 2.97 and 2 at 3.10 Å), 1 Sn at 3.49 Å and 10 Y at 3.58 to 3.96 Å", "Y2": "2 Al at 3.02 and 3.27 Å, 2 Sn at 3.24 and 3.39 Å and 9 Y at 3.58 to 3.83 Å", "Y3": "3 Al (2 at 3.09 and 1 at 3.18 Å), 2 Sn at 3.27 and 3.72 Å and 9 Y at 3.59 to 3.94 Å", "Al1": "1 Al at 2.81 Å, 8 Y (2 at 3.02, 4 at 3.10 and 2 at 3.18 Å) and 1 Sn at 3.41 Å", "Al2": "1 Al at 2.59 Å and 8 Y (2 at 2.97, 4 at 3.09 and 2 at 3.27 Å)", "Sn1": "8 Y (4 at 3.24 and 4 at 3.27 Å) and 2 Al at 3.41 Å", "Sn2": "12 Y (4 at 3.39, 4 at 3.49 and 4 at 3.72 Å) [icosahedron]"}, "lowest_mixture_of_other_formulas": [{"formula": "Y5Al2Sn", "space_group": "I4/mcm", "share_of_atoms": 0.889, "formation_energy_eV_per_atom": -0.541, "structure_is_from": "Alexandria"}, {"formula": "Y", "share_of_atoms": 0.111}], "energy_above_that_mixture_meV_per_atom": 44}, "structure": {"cell": {"a": 9.636, "b": 9.782, "c": 10.847}, "sites": [["Y", "8l", 0, 0.2024, 0.1773], ["Y", "8m", 0.3015, 0, 0.2415], ["Y", "8n", 0.3138, 0.2792, 0], ["Al", "4e", 0.1457, 0, 0], ["Al", "4i", 0, 0, 0.3808], ["Sn", "2b", 0, 0.5, 0.5], ["Sn", "2d", 0.5, 0, 0.5]], "relaxed_in": "r²SCAN", "before_relaxation": {"source": "a calculated one from the Alexandria database", "space_group": "Immm", "cell": {"a": 9.649, "b": 9.823, "c": 10.724}, "sites": [["Y", "8l", 0, 0.2048, 0.1782], ["Y", "8m", 0.2984, 0, 0.2425], ["Y", "8n", 0.3161, 0.2749, 0], ["Al", "4e", 0.143, 0, 0], ["Al", "4i", 0, 0, 0.3796], ["Sn", "2b", 0, 0.5, 0.5], ["Sn", "2d", 0.5, 0, 0.5]]}}, "notes_on_the_results": {"notes": ["Only some starts reach its moments, and DFT often gives such a metal moments that the real one lacks, so this one's may not be real."]}, "run_times": {"relaxation_and_ground_state": ["The learned potential PET-MAD, first guess at the structure, which DFT may not use (18 atoms): 13 s on 4 vCPUs (AMD EPYC).", "r²SCAN single point, 2 runs (18 atoms): 20 s (72 k-points, light settings) and 50 s (3×3×3 k-mesh, spin-polarised) on 4 vCPUs (AMD EPYC).", "r²SCAN single point, 54 runs: from 11 s (18 atoms, 192 k-points) to 2.4 min (36 atoms, 36 k-points, spin-polarised, light settings) on 16 vCPUs (AMD EPYC), summing to 57 min.", "r²SCAN relaxation, 3 runs: from 13 s (18 atoms, 72 k-points, 5 steps) to 84 s (36 atoms, 36 k-points, spin-polarised, 6 steps) on 16 vCPUs (AMD EPYC), summing to 2.6 min.", "r²SCAN single point with band energies (36 atoms, 96 k-points, bands at 72 k-points, spin-polarised): 2.1 min on 16 vCPUs (AMD EPYC).", "r²SCAN single point with density of states (36 atoms, 3×3×3 k-mesh, 6×6×6 k-mesh for the density of states, spin-polarised): 73 s on 16 vCPUs (AMD EPYC).", "r²SCAN+SOC single point with density of states (36 atoms, 3×3×3 k-mesh, 6×6×6 k-mesh for the density of states): 5.6 min on 16 vCPUs (AMD EPYC).", "Together these used 18 vCPU-hours."]}}